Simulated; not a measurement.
{"formula": "Bi2Te2Se", "space_group": "P2_1/m", "property": "refractive index and optical absorption", "method": {"name": "r²SCAN with spin–orbit coupling, by independent particles, with the shift that would give HSE06's gap without the coupling, and without excitons, local fields or phonons", "program": "dft", "known_error": "In our tests it missed 15 measured gaps of compounds of Tl, Pb or Bi by 0.4 eV on average, mostly too low, and eight refractive indices were 4% too high."}, "notes": ["Each transition is smeared by 0.1 eV, which limits how well an onset is placed.", "The remaining notes are on the crystal's structure and ground state.", "The ground state's two gaps alone don't show whether spin–orbit coupling has inverted the bands.", "Without spin–orbit coupling, the gap in r²SCAN+rVV10 of a compound of Pb, Bi or Po can be far wider than the real one, as it is in PbTe and Bi₂Te₃.", "With spin–orbit coupling a gap in r²SCAN+rVV10 is usually too narrow, unless the bands are inverted, so it needn't be nearer the real one than the gap without."], "values": {"refractive_index_at_long_wavelengths": 5.55, "electronic_permittivity": 30.8, "refractive_index_at_589_nm": 3.94, "refractive_index_at_589_nm_by_polarisation": {"nearly perpendicular to the bc plane": 3.28, "along b": 4.07, "at 4° from c": 4.69}, "birefringence_at_long_wavelengths": 1.603, "birefringence_at_589_nm": 1.409, "abbe_number": null, "onset_of_direct_absorption_at_1_per_μm_eV": 0.54, "onset_above_band_gap_eV": 0.27, "onset_of_direct_absorption_at_10_per_μm_eV": 0.81, "direct_absorption_at_589_nm_per_μm": 64, "efficiency_of_an_ideal_solar_cell_0.5_μm_thick_by_direct_absorption_percent": 3.5}, "structure": {"cell": {"a": 6.26, "b": 4.349, "c": 12.386, "beta": 101.61}, "sites": [["Bi", "2e", 0.1125, 0.25, 0.1495], ["Bi", "2e", 0.2796, 0.25, 0.5878], ["Te", "2e", 0.6333, 0.25, 0.2397], ["Te", "2e", 0.8106, 0.25, 0.6152], ["Se", "2e", 0.7451, 0.25, 0.9628]], "relaxed_in": "r²SCAN+rVV10", "starting_structure": "a calculated one from the Alexandria database"}, "ground_state": {"method": "r²SCAN+rVV10", "program": "dft", "energy_above_hull_meV_per_atom": 95, "magnetic_order": "none"}, "notes_on_the_results": {"notes": ["Every transition is moved up by 0.21 eV, which without the coupling would make the least direct gap 1.02 eV, as in HSE06. The coupling narrows r²SCAN's least direct gap by 0.48 eV, to 0.33 eV, which the shift makes 0.54 eV. It narrows r²SCAN's band gap by 0.34 eV, and the same change turns the 0.61 eV in HSE06 into 0.27 eV.", "The polarisations' onsets lie close together: their spread, from where one reaches 1 per μm to where all do, is 0.01 eV.", "Up to 8 eV, the mean ε₂, smoothed, has a peak of 29 at 1.4 eV.", "Light of 589 nm lies above the direct gap, so the index there is the real part of a complex one, which we haven't tested and which can change fast with the wavelength. The mean index doesn't rise from 656 nm to 486, where it is 4.46 and 3.42, so it has no Abbe number.", "Sunlight (AM1.5G) offers 69.0 mA/cm² above the band gap of 0.27 eV, of which a film 500 nm thick on a mirror, with no reflection at its front, absorbs 65.2 by direct transitions. With only the radiative loss of a perfect absorber with that gap, a film's efficiency would be 3.5%.", "Without the coupling, by the same functional and shift, absorption would reach 1 per μm at 1.02 eV, which is 0.41 eV above its band gap of 0.61 eV; the spread between polarisations would be 0.13 eV; at 589 nm the absorption would be 56 per μm and the index 4.45; a film's efficiency would be 14.4%.", "HSE06's own gap with the coupling is 0.16 eV, where this spectrum takes 0.27.", "The remaining notes are on the crystal's structure and ground state.", "Started from a learned potential's guess instead, DFT relaxes the crystal into another form, with space group P2_1/m and 34.88 Å³ per atom, which is 52 meV per atom lower.", "The crystal lies 95 meV per atom above another structure of this formula, one from the Materials Project in space group R-3m."]}, "run_times": {"this_property": ["r²SCAN single point, 2 runs (10 atoms): 8 s (36 k-points) and 16 s (120 k-points) on 4 vCPUs (AMD EPYC).", "r²SCAN single point with band energies, 3 runs (10 atoms, 72 k-points): from 10 s (bands at 88 k-points) to 17 s (bands at 128 k-points) on 16 vCPUs (AMD EPYC), summing to 41 s.", "r²SCAN single point with band energies, 2 runs (10 atoms, 72 k-points): 16 s (bands at 17 k-points) and 19 s (bands at 34 k-points) on 4 vCPUs (AMD EPYC).", "HSE06 single point with band energies (10 atoms, 50 k-points, bands at 15 k-points): 54 s on 16 vCPUs (AMD EPYC).", "r²SCAN+SOC single point with band energies (10 atoms, 50 k-points, with a search for the band edges over many further k-points): 33 s on 16 vCPUs (AMD EPYC).", "r²SCAN+SOC ground state and band symmetries (10 atoms, 48 k-points): 78 s on 16 vCPUs (AMD EPYC).", "r²SCAN+SOC single point with independent-particle optics (10 atoms, 96 k-points, 768-point k-mesh for the optics, 116 empty bands): 61 min on 16 vCPUs (AMD EPYC).", "r²SCAN single point with independent-particle optics (10 atoms, 96 k-points, 768-point k-mesh for the optics, 58 empty bands): 2.1 min on 16 vCPUs (AMD EPYC).", "r²SCAN single point with independent-particle optics (10 atoms, 96 k-points, 58 empty bands): 37 min on 4 vCPUs (AMD EPYC).", "Together these used 20 vCPU-hours."]}}